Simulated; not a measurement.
{"material": "amorphous Al₅₂B₃₉Si₉ oxynitride with 43% N", "family": "silicate glasses and oxynitrides", "design": {"base": "Al", "second": "B", "second_percent": 39, "third": "Si", "third_percent": 9, "fourth": null, "fourth_percent": 0, "nitrogen": 43}, "nominal_atomic_percent": {"Al": 22.89, "B": 17.17, "N": 24.07, "O": 31.91, "Si": 3.96}, "method": "One cell of this glass, which learned potentials quenched from the melt and DFT then relaxed. One cell's values scatter about the glass's. Springs kept the hot anions from pairing. So fast a quench leaves more disorder than a real glass has, and the composition may really crystallise or unmix. VASP then calculated the cells in r²SCAN+rVV10 at one k-point, without spin. A cell counts as relaxed if no force is over 0.15 eV/Å. A learned potential proposes how the ions follow a strain or a field, and directions in which it slides are pinned. That can leave one cell's modulus a fifth too high. The moduli are Voigt's averages, an upper bound. Neighbours are counted within 1.32 times the cation's usual distance to its three nearest anions, and their means are over the cations. The mean bond length averages each kind of bond's median. The formation energy is from the elements' crystals and molecules, whose runs had their own cutoff and k-meshes, with no correction. The electrons' responses are plain r²SCAN's. The spectrum is of independent electrons on a finer mesh, with the empty bands raised by HSE06's shift. Tauc's line is fitted where α is 30,000 to 200,000 per cm, and no gap is given where it ends well below the cells' lowest transitions. The index is at 633 nm, from ε∞ in a finite field, with that spectrum's dispersion.", "check_against_measurements": {"summary": "Against measurements on dense films and bulk glasses of oxides and oxynitrides, this method's mean error, and its root-mean-square error in a change, were: density 1% low and 5% (45 cases); Young's modulus 18% low and 21% (29 cases); index 1% high and 3% (34 cases); dielectric constant κ 3% low and 37% (76 cases); Tauc gap 13% low and 23% (31 cases, and 1 with no value). Over amorphous materials of all sorts, they were 1% high and 2% for 50 bond lengths, and 1% high and 13% for 53 coordination numbers. No formation energy or thermal conductivity was compared.", "properties": {"density": {"bar": "met", "least_change_taken_as_resolved": "12%"}, "Young's modulus": {"bar": "missed, with an error in a change of 21% (23% among films), against a bar of 11% and 64% for predicting no change", "least_change_taken_as_resolved": "26%"}, "refractive index": {"bar": "missed, with an error in a change of 4.1% among films, against a bar of 3.5% and 19% for predicting no change", "least_change_taken_as_resolved": "7%"}, "dielectric constant κ": {"bar": "missed, with an error in a change of 37% (45% among films), against a bar of 15% and 90% for predicting no change", "least_change_taken_as_resolved": "45%"}, "Tauc gap": {"bar": "missed, with an error in a change of 23%, against a bar of 9% and 39% for predicting no change", "least_change_taken_as_resolved": "26%"}, "mean bond length": {"bar": "missed, with an error in a change of 2.7% among films, against a bar of 2% and 22% for predicting no change", "least_change_taken_as_resolved": "4%"}, "mean coordination number": {"bar": "missed, with an error in a change of 13% (15% among films), against a bar of 10% and 69% for predicting no change", "least_change_taken_as_resolved": "17%"}}}, "caution": "Some of these results are doubtful; see the notes after them.", "atoms_in_the_cell": {"Al": 23, "B": 17, "N": 24, "O": 32, "Si": 4}, "density_g_per_cm3": 2.759, "youngs_modulus_gpa": 142.59, "mean_coordination": 3.864, "mean_bond_length_angstrom": 1.722, "formation_energy_ev_per_atom": -2.062, "static_dielectric_constant": 8.584, "refractive_index": 1.796, "tauc_gap_ev": 4.8, "bulk_modulus_gpa": 117.898, "shear_modulus_gpa": 54.909, "electronic_dielectric_constant": 3.155, "hse06_gap_between_levels_at_gamma_ev": 4.311, "failures": [], "structure_from_the_learned_potential": {"cubic_cell_side_angstrom": 10.226, "positions_angstrom": {"Al": [[7.983, 2.057, 8.731], [5.206, 3.222, 8.155], [9.127, 6.48, 4.208], [5.797, 0.114, 9.826], [0.399, 3.795, 0.24], [5.219, 0.971, 3.344], [2.693, 4.089, 7.275], [8.936, 0.284, 6.532], [6.121, 3.372, 0.638], [7.338, 4.744, 6.258], [7.779, 9.622, 4.337], [6.983, 7.505, 9.898], [2.305, 6.514, 5.185], [1.892, 4.096, 4.018], [0.45, 1.41, 8.567], [7.235, 4.637, 3.565], [7.971, 4.93, 8.875], [4.226, 3.829, 2.444], [7.912, 0.724, 1.931], [5.12, 6.237, 8.015], [5.874, 8.521, 2.069], [5.997, 8.975, 7.096], [4.456, 3.792, 5.051]], "B": [[0.573, 2.603, 5.934], [9.638, 7.417, 9.733], [3.514, 8.729, 3.665], [3.715, 6.554, 2.867], [0.175, 5.205, 2.891], [3.557, 9.798, 1.528], [3.856, 4.992, 9.849], [4.205, 1.642, 0.644], [4.421, 6.757, 0.567], [1.755, 6.143, 9.919], [6.318, 2.202, 6.022], [1.712, 1.016, 0.615], [9.621, 8.777, 2.789], [3.734, 8.486, 6.882], [8.371, 4.871, 1.518], [1.143, 8.673, 6.51], [9.912, 3.815, 7.683]], "N": [[3.867, 9.883, 3.121], [3.243, 7.446, 3.929], [6.801, 3.451, 9.185], [0.668, 5.807, 4.167], [5.818, 3.547, 6.364], [4.247, 9.847, 7.247], [4.808, 7.549, 6.82], [0.815, 7.268, 10.022], [3.034, 0.915, 1.062], [2.945, 4.808, 5.605], [2.315, 8.029, 6.494], [0.455, 2.866, 4.563], [5.395, 6.72, 9.757], [6.785, 9.069, 8.819], [9.088, 0.487, 8.34], [4.711, 7.015, 1.967], [7.491, 0.832, 0.135], [8.956, 5.398, 2.691], [9.652, 3.003, 8.777], [4.042, 4.673, 8.438], [6.629, 10.028, 3.007], [5.143, 2.145, 1.706], [4.608, 1.537, 9.369], [3.114, 6.145, 0.093]], "O": [[1.274, 4.931, 9.403], [3.494, 2.421, 7.223], [8.977, 4.584, 0.353], [7.291, 7.93, 1.304], [3.178, 5.274, 2.859], [8.922, 4.66, 7.235], [8.768, 0.861, 4.802], [0.85, 10.168, 0.523], [8.014, 3.464, 4.734], [0.864, 4.329, 2.076], [8.926, 8.223, 3.904], [7.047, 4.495, 1.706], [0.908, 3.699, 6.928], [9.27, 9.994, 2.432], [8.564, 6.633, 9.314], [7.584, 5.898, 4.902], [3.352, 2.962, 3.775], [2.748, 8.68, 1.201], [5.715, 1.588, 4.951], [9.221, 8.689, 10.037], [1.992, 0.599, 8.396], [5.501, 4.318, 3.682], [4.914, 9.561, 0.894], [8.565, 2.255, 2.575], [4.474, 4.21, 0.619], [10.19, 9.09, 6.387], [1.154, 2.179, 0.117], [7.42, 9.334, 6.045], [6.794, 5.719, 7.667], [0.42, 8.099, 2.246], [0.241, 1.506, 6.626], [7.249, 1.666, 6.94]], "Si": [[1.191, 8.603, 0.876], [8.236, 9.807, 9.407], [3.504, 0.94, 8.019], [9.093, 2.353, 4.105]]}}, "structure_relaxed_by_dft": {"cubic_cell_side_angstrom": 10.204, "positions_angstrom": {"Al": [[7.974, 2.044, 8.726], [5.195, 3.203, 8.147], [9.101, 6.476, 4.209], [5.778, 0.095, 9.779], [0.414, 3.801, 0.231], [5.196, 0.965, 3.348], [2.679, 4.087, 7.271], [8.896, 0.299, 6.516], [6.119, 3.364, 0.651], [7.331, 4.735, 6.237], [7.758, 9.599, 4.327], [6.969, 7.473, 9.894], [2.275, 6.494, 5.192], [1.892, 4.099, 3.991], [0.453, 1.391, 8.54], [7.211, 4.647, 3.552], [7.951, 4.923, 8.85], [4.221, 3.819, 2.447], [7.871, 0.732, 1.927], [5.108, 6.211, 7.996], [5.856, 8.501, 2.072], [5.985, 8.934, 7.085], [4.443, 3.772, 5.057]], "B": [[0.578, 2.589, 5.903], [9.614, 7.391, 9.711], [3.479, 8.707, 3.644], [3.698, 6.542, 2.879], [0.184, 5.219, 2.882], [3.544, 9.778, 1.517], [3.865, 4.988, 9.831], [4.214, 1.639, 0.65], [4.407, 6.748, 0.589], [1.761, 6.138, 9.883], [6.325, 2.198, 6.007], [1.721, 1.033, 0.608], [9.596, 8.771, 2.777], [3.719, 8.457, 6.882], [8.359, 4.88, 1.512], [1.13, 8.665, 6.515], [9.899, 3.798, 7.673]], "N": [[3.849, 9.859, 3.11], [3.196, 7.431, 3.932], [6.795, 3.443, 9.173], [0.668, 5.805, 4.166], [5.819, 3.532, 6.359], [4.248, 9.82, 7.235], [4.791, 7.519, 6.806], [0.819, 7.261, 9.97], [3.039, 0.918, 1.047], [2.94, 4.801, 5.598], [2.299, 8.005, 6.513], [0.464, 2.856, 4.534], [5.385, 6.664, 9.755], [6.774, 9.023, 8.805], [9.077, 0.462, 8.324], [4.695, 7.007, 1.986], [7.464, 0.821, 0.13], [8.941, 5.412, 2.681], [9.641, 2.978, 8.76], [4.032, 4.656, 8.425], [6.602, 9.996, 3.002], [5.15, 2.131, 1.716], [4.604, 1.538, 9.34], [3.104, 6.127, 0.104]], "O": [[1.277, 4.928, 9.346], [3.485, 2.418, 7.195], [8.966, 4.573, 0.349], [7.274, 7.876, 1.328], [3.165, 5.254, 2.859], [8.903, 4.641, 7.221], [8.736, 0.867, 4.782], [0.839, 10.173, 0.507], [8.001, 3.471, 4.724], [0.872, 4.329, 2.071], [8.91, 8.215, 3.9], [7.029, 4.508, 1.699], [0.913, 3.684, 6.906], [9.231, 9.985, 2.422], [8.537, 6.618, 9.281], [7.551, 5.903, 4.886], [3.345, 2.947, 3.773], [2.733, 8.669, 1.171], [5.713, 1.58, 4.94], [9.197, 8.659, 10.048], [1.989, 0.586, 8.363], [5.488, 4.303, 3.686], [4.911, 9.532, 0.882], [8.531, 2.265, 2.556], [4.461, 4.178, 0.626], [10.156, 9.076, 6.356], [1.191, 2.208, 0.118], [7.397, 9.314, 6.034], [6.778, 5.703, 7.647], [0.421, 8.096, 2.229], [0.224, 1.502, 6.601], [7.265, 1.655, 6.927]], "Si": [[1.174, 8.598, 0.848], [8.224, 9.774, 9.392], [3.502, 0.939, 7.99], [9.075, 2.356, 4.085]]}}, "notes_on_the_results": {"known_limit": "Over the 6 cells of amorphous Al₅₂B₃₉Si₉ oxynitride with 43% N, 8 of the 103 B atoms have only two neighbours. The learned potential's fast quench often leaves such atoms, so boron's coordination here, and the properties that depend on it, needn't be a real glass's."}, "run_times": ["melt and quench on the learned potential PET-MAD-S 1.6 (with VASP's single points, to correct its pressure), 6 runs (100 to 102 atoms): 3,435 to 3,526 s each on 4 vCPUs (Intel Xeon).", "r²SCAN+rVV10 relaxation in VASP, 6 runs (100 to 102 atoms): 202 to 524 s each on 16 vCPUs (AMD EPYC, Intel Xeon).", "r²SCAN response to a field in VASP, 4 runs (100 to 102 atoms): 673 to 1,250 s each on 16 vCPUs (AMD EPYC).", "r²SCAN+rVV10 force constants in VASP, 4 runs (100 to 102 atoms): 754 to 1,051 s each on 16 vCPUs (AMD EPYC).", "r²SCAN+rVV10 elastic constants in VASP, 6 runs (100 to 102 atoms): 733 to 951 s each on 16 vCPUs (AMD EPYC, Intel Xeon).", "HSE06 levels in VASP, 4 runs (100 to 102 atoms): 105 to 126 s each on 16 vCPUs (AMD EPYC, Intel Xeon).", "r²SCAN optical spectrum in VASP, 4 runs (100 to 102 atoms): 297 to 592 s each on 16 vCPUs (AMD EPYC, Intel Xeon)."]}